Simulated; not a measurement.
{"formula": "Y6Ru2Ga", "space_group": "Immm", "property": "orbital make-up of the electronic states", "method": {"name": "r²SCAN, with Löwdin's projections of the states", "program": "our DFT code", "known_error": "In our tests on 61 crystals, our DFT code and VASP agreed within 0.05 eV on a centre and 1 point on a share nine times in ten, but another choice of orbitals often changes a share by 10 to 60% of itself, and typically moves a centre by 0.1 eV, or by 0.3 for an early metal's d and 0.7 for a metal's p."}, "notes": ["Our DFT code projects the states on free atoms' orbitals, made orthogonal by Löwdin's method, and our own script averages over energy, so counts and shares are approximate.", "A shell's centre is the mean energy of the middle 80% of its filled states, over all its element's atoms, and its marks are the means around their 10% and 90% points. Its count includes its share of the bonds, so a formally empty shell has one too.", "Energies are from the Fermi level, and states are counted down to −12 eV, or −17 for Y 4d, Ga 4s and Ga 4p. A shell may have gaps between its marks, so its centre is a mean and needn't be a level. Weight in a distant band can pull a mark far out, and the centre too.", "Densities of states are of both spins, and are converged to about 5%, except beside narrow peaks and in dips. Those at the Fermi level are averaged over about 0.1 eV, so beside a steep edge they take in its tail.", "The rest of the states lies in shells that aren't named, such as most elements' outer s, or in no orbital, as between the atoms. Most metals' empty p shells aren't projected on, so their neighbours' counts and shares take in part of that weight.", "The d shell of Y is wide enough to take in part of the neighbours' states, so its weight in the filled states and at the Fermi level can be too high."], "values": {"filled_shells": {"Y 4d": {"electrons_per_atom": 2.0, "centre_eV": -1.61, "lower_mark_eV": -3.2, "upper_mark_eV": -0.3}, "Ru 4d": {"electrons_per_atom": 7.6, "centre_eV": -2.02, "lower_mark_eV": -3.0, "upper_mark_eV": -0.8}, "Ga 4s": {"electrons_per_atom": 1.2, "centre_eV": -6.17, "lower_mark_eV": -6.7, "upper_mark_eV": -3.7}, "Ga 4p": {"electrons_per_atom": 2.6, "centre_eV": -1.68, "lower_mark_eV": -3.3, "upper_mark_eV": -0.5}}, "states_at_the_fermi_level_per_eV_per_atom": 0.87, "mean_states_per_eV_per_atom_in_ranges_from_the_fermi_level": {"−1.5 to 0 eV": 0.91, "−0.3 to 0 eV": 0.79, "0 to 0.3 eV": 0.84, "0 to 1.5 eV": 0.99}, "shares_at_the_fermi_level_percent": {"Y 4d": 65, "Ru 4d": 15, "Ga 4p": 5, "the rest": 14}, "states_at_the_fermi_level_per_eV_per_atom_of_its_element": {"Y 4d": 0.85, "Ru 4d": 0.6, "Ga 4s": 0.037, "Ga 4p": 0.41}}, "structure": {"cell": {"a": 9.335, "b": 9.531, "c": 10.251}, "sites": [["Y", "8l", 0, 0.3044, 0.2425], ["Y", "8m", 0.1858, 0, 0.1703], ["Y", "8n", 0.2784, 0.3211, 0], ["Ru", "4g", 0, 0.1762, 0], ["Ru", "4i", 0, 0, 0.3758], ["Ga", "2b", 0, 0.5, 0.5], ["Ga", "2d", 0.5, 0, 0.5]], "relaxed_in": "r²SCAN", "starting_structure": "a calculated one from the Alexandria database"}, "ground_state": {"method": "r²SCAN", "program": "our DFT code", "energy_above_hull_meV_per_atom": 35, "magnetic_order": "none"}, "notes_on_the_results": {"notes": ["Within 1.5 eV of the Fermi level the density of states, per eV and atom and averaged over about 0.1 eV, is highest (1.73) at +1.40 eV. Within 1.5 eV of the Fermi level it is lowest (0.58) at +0.70 eV."]}, "run_times": {"this_property": ["Our DFT code, r²SCAN single point with density of states (18 atoms, 6×6×6 k-mesh, 10×10×10 k-mesh for the density of states): 78 s on 16 vCPUs (AMD EPYC)."]}}